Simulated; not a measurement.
{"title": "The binding of H–S pairs in Ru", "host": {"structure": "hexagonal close-packed", "space_group": "P6_3/mmc (194)", "sites_in_the_supercell": 96, "its_shortest_side_Å": 10.8}, "method": "Plane-wave PAW DFT in VASP 6.6.1, at 0 K and with no zero-point energy, in one periodic supercell of the ideal crystal. The learned potential PET-MAD proposed starts, and r²SCAN relaxed them. PBEsol and RPBE are single points on those structures, scaled to each one's own volume, and might themselves prefer others. All three share r²SCAN's corrections for a denser k-mesh and for elastic images. Relaxations were at a fixed lattice, at 420 eV on a 3×3×2 shifted mesh. The pairs' began shaken, and any symmetry that they nearly ended with was then made exact. The guests' values are from final single points at 500 eV, on a 4×4×4 shifted mesh, with Gaussian smearing of 0.2 eV extrapolated to none. The denser mesh is 6×6×6 shifted, with r²SCAN's density held, so VASP warns of its stress and forces, which aren't used. The ratios of the host's axes are r²SCAN's in our DFT code, another code. The potential relaxed 41 placings of the pair, and r²SCAN 5 of those: the nearest few, and the potential's lowest. So a lower form, or a bound one further apart, can have been missed. Of the forms that the potential's lowest led to, 1 lay over 0.12 eV above r²SCAN's lowest at the relaxations' settings, and went no further. Sites are compared without the correction for images, with a replaced atom going to the bulk. No run with a guest had spin.", "definitions": "A binding energy is the total energy of the two lone guests' cells, less that of the pair's cell and the perfect one, so it's positive where they attract. It's corrected for each cell's elastic energy with its periodic images, by point dipoles in an anisotropic continuum, from r²SCAN's stresses and stiffness in all three methods. Each guest is on the site that r²SCAN found lowest for it alone, of those listed as tried, and may shift in a pair. Only the lowest place of each sort is given, and another, such as a second kind of void, can lie within 0.03 eV. The host lacks only the atoms that the guests replace. No further vacancy, antisite or third guest takes part, and nothing precipitates, though any of those may lie far lower. Spins are collinear, with no spin–orbit coupling. A relaxation volume is that by which the free crystal would swell, and a moment is that in the atom's own sphere. A guest's neighbours are the host's atoms up to 0.35 Å beyond its nearest. A lone guest's offset of under 0.1 Å from its site may only be left from a shaken start.", "lab_check": "Pairs of a substitutional and an interstitial guest missed our mark against measurements. For O with Ti, V and Ta in Nb, r²SCAN binds too weakly by 0.19, 0.14 and 0.24 eV (27, 25 and 80%), so its mean error is 37% of their mean binding, where the mark was 30%. The signs and the order are right. Those measurements (Lauf and Altstetter, Acta Metall. 27, 1979) rest on a model of trapping in alloys of a few per cent. No other host, and no interstitial but O, was checked.", "known_errors": "The cell's size is probably the largest error. Going from 108 to 256 atoms moved r²SCAN's binding energy of the closest pair by 0.004 eV (2%) for Al–Al in Cu and 0.005 (10%) for Cu–Cu in Al, but by 0.08 (48%) for Ti–O in Al, whose greatest fell by 0.06 (60%). So one of under about 0.1 eV may be the cell's, even where the methods agree. Relaxing at the coarser settings can leave 0.02 eV, which is 20% of a weak binding of 0.1 eV. In five cases, denser meshes moved r²SCAN's by up to 0.024 eV (at most 14% of a case's largest), and the other two methods', with the shared correction, by up to 0.04 (at most 42%). In two, a higher cutoff with harder datasets moved them by up to 0.008 eV (5%). Those tests moved a lone guest's relaxation volume by up to 1.3 Å³ (20%). A harder search with the same potential, from another seed, found no lower pair in 6 of 6 cases. All these tests were in Al or Cu, but for one of the self-consistent mesh in Mo. Halving the smearing moves a binding energy by 0.005 eV on average (5% of a weak one), and by up to 0.025. No second code has repeated these values.", "host's_volume_per_atom_Å³": {"r²SCAN": 13.56, "PBEsol": 13.33, "RPBE": 13.97}, "lone_guests_in_r²SCAN": {"H": {"site": "between the sites", "other_sites_tried_eV_above_it": {"off-centre in a vacancy of Ru": 2.34}, "neighbours_Å": "6 Ru at 1.93", "Bader_charge": -0.2, "relaxation_volume_Å³": 2.2, "principal_elastic_dipoles_eV": [4.6, 4.6, 4.8]}, "S": {"site": "in place of Ru", "other_sites_tried_eV_above_it": {"between the sites": 2.09}, "neighbours_Å": "2 Ru at 2.36, 4 Ru at 2.54", "off_its_site_Å": 0.48, "Bader_charge": -0.54, "relaxation_volume_Å³": 1.4, "principal_elastic_dipoles_eV": [1.6, 1.9, 5.2]}}, "pairs": [{"distance_Å": 2.17, "binding_energy_eV": {"r²SCAN": 0.061, "PBEsol": -0.015, "RPBE": 0.066}, "of_which_the_corrections_eV": {"for_images": 0.009, "to_the_densest_mesh": -0.002}, "r²SCAN": {"shared_neighbours": 0, "change_in_relaxation_volume_Å³": 1.3, "host's_largest_move_Å": 0.09, "H": {"neighbours_Å": "3 Ru at 1.77", "Bader_charge": -0.2}, "S": {"neighbours_Å": "2 Ru at 2.30, 2 Ru at 2.35", "off_its_site_Å": 0.65, "Bader_charge": -0.5}}}, {"distance_Å": 2.42, "binding_energy_eV": {"r²SCAN": 0.255, "PBEsol": 0.217, "RPBE": 0.249}, "of_which_the_corrections_eV": {"for_images": 0.004, "to_the_densest_mesh": 0.008}, "r²SCAN": {"shared_neighbours": 0, "change_in_relaxation_volume_Å³": 0.5, "host's_largest_move_Å": 0.14, "H": {"neighbours_Å": "1 Ru at 1.90, 1 Ru at 1.93, 1 Ru at 1.94, 1 Ru at 1.96, 1 Ru at 1.98", "Bader_charge": -0.21}, "S": {"neighbours_Å": "1 Ru at 2.22, 1 Ru at 2.37, 1 Ru at 2.42, 1 Ru at 2.50", "off_its_site_Å": 0.58, "Bader_charge": -0.5}}}, {"distance_Å": 3.71, "binding_energy_eV": {"r²SCAN": 0.047, "PBEsol": 0.042, "RPBE": 0.045}, "of_which_the_corrections_eV": {"for_images": 0.003, "to_the_densest_mesh": -0.001}, "r²SCAN": {"shared_neighbours": 0, "change_in_relaxation_volume_Å³": 0.0, "host's_largest_move_Å": 0.06, "H": {"neighbours_Å": "1 Ru at 1.91, 2 Ru at 1.92, 3 Ru at 1.95", "Bader_charge": -0.21}, "S": {"neighbours_Å": "2 Ru at 2.37, 2 Ru at 2.49, 2 Ru at 2.59", "off_its_site_Å": 0.48, "Bader_charge": -0.54}}}, {"distance_Å": 4.29, "binding_energy_eV": {"r²SCAN": -0.003, "PBEsol": -0.003, "RPBE": -0.001}, "of_which_the_corrections_eV": {"for_images": 0.003, "to_the_densest_mesh": -0.003}, "r²SCAN": {"shared_neighbours": 1, "change_in_relaxation_volume_Å³": 0.0, "host's_largest_move_Å": 0.07, "H": {"neighbours_Å": "1 Ru at 1.91, 2 Ru at 1.93, 2 Ru at 1.94, 1 Ru at 1.98", "Bader_charge": -0.2}, "S": {"neighbours_Å": "1 Ru at 2.35, 1 Ru at 2.37, 1 Ru at 2.48, 1 Ru at 2.50, 1 Ru at 2.52, 1 Ru at 2.60", "off_its_site_Å": 0.49, "Bader_charge": -0.54}}}], "greatest_binding_energy_of_these_eV": {"r²SCAN": 0.255, "PBEsol": 0.217, "RPBE": 0.249}, "the_methods'_agreement": {"the_closest_form": "attracts in r²SCAN and RPBE; is within 0.02 eV of no binding in PBEsol", "each_method's_lowest_form": "attracts in r²SCAN, PBEsol and RPBE", "methods_that_prefer_another_form_than_r²SCAN's_by_over_0.02_eV": "none"}, "pairing_constant": {"about": "The number of pairs over the product of the lone guests' numbers, all three counted per host atom, in a dilute solution at equilibrium. It's summed over the listed forms that bind, each by its number of orientations, and has no vibrational or magnetic entropy, so it's good only to an order of magnitude at best. It's less sure where a lone guest rattles on its site, as F does in Cu, whose 24 orientations could as well count as one. The guests may not move fast enough to reach it.", "log10_at_100_°C": {"r²SCAN": 4.0, "PBEsol": 3.5, "RPBE": 4.0}, "log10_at_400_°C": {"r²SCAN": 2.5, "PBEsol": 2.2, "RPBE": 2.5}}, "atoms_near_r²SCAN's_lowest_pair_Å": "H 0.00 0.00 0.00; S -1.53 -1.08 -1.53; Ru -1.32 0.80 1.11; Ru 0.06 -1.58 1.11; Ru 0.07 1.62 -1.08; Ru 1.42 0.79 1.08; Ru 1.47 -0.78 -1.08; Ru -2.76 -1.62 -3.30; Ru 0.06 -1.59 -3.21; Ru -2.68 -3.16 -1.07; Ru -1.32 0.78 -3.19; Ru -4.05 -0.77 -1.07; Ru 0.06 -3.16 -1.07; Ru -2.65 -1.56 1.09; Ru -2.69 1.60 -1.06; Ru 0.05 3.14 1.07; Ru -1.31 -3.93 -3.22; Ru 2.76 1.56 -1.08; Ru 2.77 -1.57 1.07", "run_times": ["a reference's energy against its size, by r²SCAN in VASP (2 atoms): 155 s on 32 vCPUs (AMD EPYC).", "a reference's energy against its size, by PBEsol in VASP (2 atoms): 89 s on 32 vCPUs (AMD EPYC).", "a reference's energy against its size, by RPBE in VASP (2 atoms): 108 s on 32 vCPUs (AMD EPYC).", "a relaxation by r²SCAN at the quick settings, in VASP, 15 runs (96 to 97 atoms): 1,445 to 8,106 s each on 32 vCPUs (AMD EPYC, Intel Xeon).", "the strained host, for its stiffness, by r²SCAN in VASP, 6 runs (2 atoms): 556 to 1,048 s each on 32 vCPUs (AMD EPYC).", "tests of the perfect cell for a distortion and a moment, by r²SCAN in VASP (96 atoms): 9,716 s on 32 vCPUs (AMD EPYC).", "a single point by r²SCAN at the final settings, and on a denser mesh with its density held, in VASP, 10 runs (96 to 97 atoms): 3,236 to 18,459 s each on 32 vCPUs (AMD EPYC, Intel Xeon).", "a search with the learned potential PET-MAD, 9 runs: 27 to 178 s each on 8 vCPUs (AMD EPYC, Intel Xeon).", "a single point by PBEsol at the final settings, in VASP, 7 runs (96 to 97 atoms): 826 to 6,009 s each on 32 vCPUs (AMD EPYC, Intel Xeon).", "a single point by RPBE at the final settings, in VASP, 7 runs (96 to 97 atoms): 623 to 4,915 s each on 32 vCPUs (AMD EPYC, Intel Xeon)."]}